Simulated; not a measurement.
{"formula": "Ag2Mn2AlS6", "space_group": "C2/m", "property": "lattice thermal conductivity", "of": {"temperature_K": 300}, "method": {"name": "the phonons' Boltzmann equation with three-phonon, four-phonon and isotope scattering but none by electrons or spins, and wave-like tunnelling between branches, on forces from r²SCAN", "program": "The DFT code, phono3py 4.13 and FourPhonon 1.3, with our own scripts for the force constants", "known_error": "In our test on six metals, against the lattice's part in published calculations that have the electrons' scattering, three came within 15% and three were about 2 to 4 times too high, and four carbides and nitrides that we checked for their high values were 4 to 9 times too high."}, "notes": ["The crystal is taken as perfectly ordered, and any mixing of its elements on one kind of site, as in a solid solution, would usually lower the conductivity, and greatly if their masses differ widely.", "The conductivity is a mean over directions, for the perfect lattice as it is at 0 K, whether or not that survives to this temperature.", "The force constants were fitted to the forces in 128 randomly displaced supercells, without the long-range forces of Born charges, which need a gap.", "The forces are those of the ferromagnetic state that was calculated, at 0 K. Heat that the spins carry is left out, and so is their scattering of phonons. That scattering would lower the lattice's part, above all where the spins are disordered.", "In r²SCAN the crystal has no gap, or one of under 0.1 eV. Heat that electrons carry, which is most of a good metal's, is left out, and so is their scattering of phonons. In our test, InAs, InSb and black phosphorus, whose calculated gaps are under 0.1 eV, came within 13% of their measured conductivities. Cu, TiC and θ-TaN came within 15% of the lattice's part in published calculations that have that scattering, but W was 4 times as high. Al was about 2 to 3.5 times as high as published even without it. TiN, HfN, TaC and NbC, which were checked for their high values, were 4 to 9 times as high as published lattice parts.", "The strongest bonds set the cubic forces' share, which says little of a loosely held atom.", "The carriers' medians are weighted by the heat that each mode carries, and that of the free path needn't be the product of the other two. These medians follow whichever modes still carry the heat, so more scattering can raise them.", "The carriers' speed along a direction is only its part that way, and the figures that name no direction are of the mean.", "Branches are counted from the lowest at each wavevector.", "The phonons' mesh has 810 wavevectors, and a listed mode's share of the heat is that of all its equivalent wavevectors together. The modes nearest Γ also stand for the longer waves that the mesh misses, so their shares, and those of the lowest frequencies, depend on the mesh. The four-phonon rates are sampled at random, so the lifetime and share of a mode that is scattered mostly that way can be far off.", "Tunnelling between branches is in the conductivity, and is left out of the shares of the heat and of the medians.", "An element's sites are numbered in the order in which the structure lists them.", "The heat capacity and the diffusivity too are the vibrations' alone.", "The supercells' electrons are smeared by 0.2 eV, which weakens any anomaly that comes from the Fermi surface.", "Wavevectors q are in the reciprocal axes of the conventional cell.", "The remaining notes are on the crystal's structure and ground state.", "Without a U, r²SCAN can turn an insulating sulfide or selenide with moments into a metal, as r²SCAN did GaV₄S₈ in our tests, though most such metals had no gap in HSE06 either.", "r²SCAN can give a metal moments that are too large, or that the real one lacks, and can choose the wrong order."], "caution": "Some of these results are doubtful; see the notes after them.", "structure": {"cell": {"a": 6.091, "b": 10.4, "c": 7.816, "beta": 124.75}, "sites": [["Ag", "4g", 0, 0.3437, 0], ["Mn", "4h", 0, 0.3333, 0.5], ["Al", "2c", 0, 0, 0.5], ["S", "4i", 0.4818, 0, 0.7041], ["S", "8j", 0.0037, 0.168, 0.2898]], "relaxed_in": "r²SCAN", "starting_structure": "a calculated one from the Alexandria database"}, "values": {"conductivity_W_per_m_K": 1.2, "conductivity_by_axis_W_per_m_K": {"a": 1.4, "b": 1.6, "c": 0.64}, "principal_conductivities_W_per_m_K": [0.55, 1.5, 1.6], "isotopically_pure_conductivity_W_per_m_K": 1.2, "conductivity_in_100_nm_grains_W_per_m_K": 1.2, "conductivity_by_axis_within_one_100_nm_grain_W_per_m_K": {"a": 1.4, "b": 1.6, "c": 0.62}, "frequency_below_which_heat_is_carried_in_100_nm_grains_cm-1": {"50%": 130, "90%": 256}, "percent_of_heat_by_the_lowest_three_branches_in_100_nm_grains": 17, "lattice_thermal_diffusivity_mm2_per_s": 0.59, "isochoric_heat_capacity_MJ_per_m3_K": 2.05, "heat_carriers": {"median_free_path_nm": 1.6, "median_speed_km_per_s": 2.1, "median_lifetime_ps": 0.78, "percent_of_heat_capacity_that_carries_half_the_heat": 7.3}, "heat_carriers_along_the_best_direction": {"median_speed_km_per_s": 1.8, "median_lifetime_ps": 0.79, "percent_of_heat_capacity_that_carries_half_the_heat": 4.1}, "heat_carriers_along_the_worst_direction": {"median_speed_km_per_s": 1.1, "median_lifetime_ps": 0.83, "percent_of_heat_capacity_that_carries_half_the_heat": 2.2}, "frequency_below_which_heat_is_carried_cm-1": {"50%": 126, "90%": 251}, "percent_of_heat_by_frequency_cm-1": {"0 to 50": 20, "50 to 100": 20, "100 to 150": 20, "150 to 200": 19, "200 to 250": 10, "250 to 300": 7, "over 300": 4}, "percent_of_heat_by_branch": {"1": 4, "2": 10, "3": 5, "4": 1, "5": 5, "6": 5, "7 to 33": 68}, "modes_that_carry_the_most_heat": [{"branch": 2, "at": "q = (0, 1/5, 0)", "equivalent_wavevectors": 2, "frequency_cm-1": 20, "speed_km_per_s": 3.0, "lifetime_ps": 20, "percent_of_heat": 2.4}, {"branch": 2, "at": "q = (1/9, 0, 0)", "equivalent_wavevectors": 2, "frequency_cm-1": 19, "speed_km_per_s": 2.4, "lifetime_ps": 25, "percent_of_heat": 1.6}, {"branch": 3, "at": "q = (0, 0, 1/9)", "equivalent_wavevectors": 2, "frequency_cm-1": 27, "speed_km_per_s": 4.9, "lifetime_ps": 4.3, "percent_of_heat": 1.1}, {"branch": 3, "at": "q = (1/9, 0, −1/9)", "equivalent_wavevectors": 2, "frequency_cm-1": 29, "speed_km_per_s": 4.4, "lifetime_ps": 4.5, "percent_of_heat": 1.1}, {"branch": 2, "at": "q = (0, 1/5, 1/9)", "equivalent_wavevectors": 4, "frequency_cm-1": 24, "speed_km_per_s": 2.3, "lifetime_ps": 7.5, "percent_of_heat": 0.8}, {"branch": 2, "at": "q = (1/9, 1/5, −2/9)", "equivalent_wavevectors": 4, "frequency_cm-1": 27, "speed_km_per_s": 2.4, "lifetime_ps": 6.8, "percent_of_heat": 0.7}, {"branch": 2, "at": "q = (1/9, 0, −2/9)", "equivalent_wavevectors": 2, "frequency_cm-1": 24, "speed_km_per_s": 2.5, "lifetime_ps": 11, "percent_of_heat": 0.6}, {"branch": 2, "at": "q = (1/9, 0, −1/9)", "equivalent_wavevectors": 2, "frequency_cm-1": 18, "speed_km_per_s": 2.4, "lifetime_ps": 8.7, "percent_of_heat": 0.6}], "heat_capacity_weighted_anharmonic_linewidth_percent_of_frequency": 7.6, "that_linewidth_without_four_phonon_scattering_percent": 4.9, "cubic_forces_at_classical_thermal_displacements_percent_of_harmonic": 23, "four_phonon_percent_of_heat_carrying_phonons_scattering": 22, "tunnelling_percent_of_conductivity": 36}, "ground_state": {"method": "r²SCAN", "program": "dft", "energy_above_hull_meV_per_atom": 46, "magnetic_order": "ferromagnetic"}, "notes_on_the_results": {"notes": ["The direction of the lowest principal value lies 16° from the normal to a and b.", "The conductivity would be 25% higher without four-phonon scattering, and unchanged in the relaxation-time approximation.", "Our own correction for the longest sound waves, which phono3py's mesh samples poorly, gives 3% of the conductivity.", "The grains' walls are taken to scatter every phonon. The conductivity in grains includes 0.44 W/(m K) of tunnelling, which was calculated again with the walls' scattering added to the modes' widths. The values by axis within one grain include tunnelling.", "Tunnelling isn't calculated again for the mean values without four-phonon scattering and with one isotope of each element, but is held at 0.43 W/(m K).", "By the fitted force constants, the lowest optical mode at Γ is 38 cm⁻¹, moving the atoms mostly along b, with 60% of its kinetic energy on Ag, 24% on S (16% on S2) and 14% on Mn; and the lowest mode of the waves that double the cell, at q = (0, 0, 1/2), is 24 cm⁻¹, with 44% of its kinetic energy on S (30% on S2 and 14% on S1), 27% on Ag and 23% on Mn. Under 40 cm⁻¹ the fit can be off by tens of cm⁻¹, and can hide a weak instability. A mode can be low because its atoms are heavy, so these shares needn't show which atom is held most loosely.", "At 300 K its phonons are strongly damped. Heat then also shifts their frequencies, which is left out, and can change the value by a third or more.", "A separate calculation of its harmonic spectrum, by frozen waves, found no imaginary mode at its own wavevectors.", "The remaining notes are on the crystal's structure and ground state.", "The crystal's relaxation moved far from the starting structure."]}, "run_times": {"this_property": ["Drawing of randomly displaced supercells: 2 s on 4 vCPUs (AMD EPYC).", "r²SCAN single point, 132 runs (spin-polarised): from 19 s (33 atoms, 36 k-points) to 1.8 min (55 atoms, 48 k-points) on 16 vCPUs (AMD EPYC), summing to 97 min.", "phono3py and FourPhonon, phonon Boltzmann transport with three-phonon scattering and randomly sampled four-phonon processes, after a fit of force constants to given forces (11 atoms, 810 three-phonon q-points): 6.2 min on 16 vCPUs (AMD EPYC).", "Together these used 27 vCPU-hours."]}}